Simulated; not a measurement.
{"formula": "BaS", "space_group": "Fm-3m", "property": "permittivity and refractive index", "units": {}, "notes": ["The starting structure is a measured one from the Crystallography Open Database, with 2 atoms in the primitive cell.", "A method without structure_from relaxed the crystal itself. Its time sums all of its runs on this crystal, with any search of magnetic orders. A method with structure_from starts from that ground state, whose runs its time leaves out, and so does one with relaxed_again_from, which then relaxes the crystal by its own method. Runs on elements and free atoms, which many crystals share, are mostly left out too. Machines differ, so like runs' times can differ severalfold. K-points are counted before symmetry."], "calculated": {"the local density approximation": [{"method": "LDA", "program": "our DFT code", "structure_from": "LDA", "calculation": "the dielectric response", "qualified_as": {"refractive index": "of the electrons alone, at long wavelengths", "birefringence": "of the electrons alone, at long wavelengths; in size"}, "values": {"static permittivity": 14.5, "electronic permittivity": 5.13, "refractive index": 2.26, "birefringence": 0.0}, "vCPU_hours": 0.0078, "longest_run": "Our DFT code, LDA DFPT Γ-point phonons, permittivity and Born charges with their ground state (2 atoms, 6×6×6 k-mesh, 6×6×6 k-mesh for the field's response in a reduced basis): 7 s on 4 vCPUs (Intel Xeon)"}], "GGAs": [{"method": "BLYP", "program": "our DFT code", "structure_from": "BLYP", "calculation": "the dielectric response", "qualified_as": {"refractive index": "of the electrons alone, at long wavelengths", "birefringence": "of the electrons alone, at long wavelengths; in size"}, "values": {"static permittivity": 15.7, "electronic permittivity": 4.52, "refractive index": 2.13, "birefringence": 0.0}, "vCPU_hours": 0.011, "longest_run": "Our DFT code, BLYP DFPT Γ-point phonons, permittivity and Born charges with their ground state (2 atoms, 6×6×6 k-mesh, 6×6×6 k-mesh for the field's response in a reduced basis): 10 s on 4 vCPUs (Intel Xeon)"}, {"method": "PBE", "program": "our DFT code", "structure_from": "PBE", "calculation": "the dielectric response", "qualified_as": {"refractive index": "of the electrons alone, at long wavelengths", "birefringence": "of the electrons alone, at long wavelengths; in size"}, "values": {"static permittivity": 15.3, "electronic permittivity": 4.74, "refractive index": 2.18, "birefringence": 0.0}, "vCPU_hours": 0.027, "longest_run": "Our DFT code, PBE DFPT Γ-point phonons, permittivity and Born charges with their ground state (2 atoms, 6×6×6 k-mesh, 6×6×6 k-mesh for the field's response in a reduced basis): 24 s on 4 vCPUs (Intel Xeon)"}, {"method": "PBEsol", "program": "our DFT code", "structure_from": "PBEsol", "calculation": "the dielectric response", "qualified_as": {"refractive index": "of the electrons alone, at long wavelengths", "birefringence": "of the electrons alone, at long wavelengths; in size"}, "values": {"static permittivity": 14.8, "electronic permittivity": 4.99, "refractive index": 2.23, "birefringence": 0.0}, "vCPU_hours": 0.0089, "longest_run": "Our DFT code, PBEsol DFPT Γ-point phonons, permittivity and Born charges with their ground state (2 atoms, 6×6×6 k-mesh, 6×6×6 k-mesh for the field's response in a reduced basis): 8 s on 4 vCPUs (Intel Xeon)"}, {"method": "PBEsol", "program": "our DFT code", "structure_from": "r²SCAN+rVV10", "calculation": "the electrons' response", "qualified_as": {"electronic permittivity": "on the structure from r²SCAN+rVV10", "refractive index": "on the structure from r²SCAN+rVV10, of the electrons alone, at long wavelengths", "birefringence": "on the structure from r²SCAN+rVV10, of the electrons alone, at long wavelengths; in size"}, "values": {"electronic permittivity": 4.91, "refractive index": 2.22, "birefringence": 0.0}, "vCPU_hours": 0.0078, "longest_run": "Our DFT code, PBEsol DFPT permittivity and Born charges with their ground state (2 atoms, 6×6×6 k-mesh, 6×6×6 k-mesh for the field's response in a reduced basis): 6 s on 4 vCPUs (Intel Xeon)"}, {"method": "revPBE", "program": "our DFT code", "structure_from": "revPBE", "calculation": "the dielectric response", "qualified_as": {"refractive index": "of the electrons alone, at long wavelengths", "birefringence": "of the electrons alone, at long wavelengths; in size"}, "values": {"static permittivity": 16.3, "electronic permittivity": 4.6, "refractive index": 2.14, "birefringence": 0.0}, "vCPU_hours": 0.03, "longest_run": "Our DFT code, revPBE DFPT Γ-point phonons, permittivity and Born charges with their ground state (2 atoms, 6×6×6 k-mesh, 6×6×6 k-mesh for the field's response in a reduced basis): 27 s on 4 vCPUs (Intel Xeon)"}, {"method": "RPBE", "program": "our DFT code", "structure_from": "RPBE", "calculation": "the dielectric response", "qualified_as": {"refractive index": "of the electrons alone, at long wavelengths", "birefringence": "of the electrons alone, at long wavelengths; in size"}, "values": {"static permittivity": 16.7, "electronic permittivity": 4.55, "refractive index": 2.13, "birefringence": 0.0}, "vCPU_hours": 0.01, "longest_run": "Our DFT code, RPBE DFPT Γ-point phonons, permittivity and Born charges with their ground state (2 atoms, 6×6×6 k-mesh, 6×6×6 k-mesh for the field's response in a reduced basis): 9 s on 4 vCPUs (Intel Xeon)"}], "GGAs with dispersion forces": [{"method": "PBE+D3", "program": "our DFT code", "structure_from": "PBE+D3", "calculation": "the dielectric response", "qualified_as": {"refractive index": "of the electrons alone, at long wavelengths", "birefringence": "of the electrons alone, at long wavelengths; in size"}, "values": {"static permittivity": 14.3, "electronic permittivity": 4.82, "refractive index": 2.2, "birefringence": 0.0}, "vCPU_hours": 0.027, "longest_run": "Our DFT code, PBE+D3 DFPT Γ-point phonons, permittivity and Born charges with their ground state (2 atoms, 6×6×6 k-mesh, 6×6×6 k-mesh for the field's response in a reduced basis): 24 s on 4 vCPUs (Intel Xeon)"}, {"method": "revPBE+D3", "program": "our DFT code", "structure_from": "revPBE+D3", "calculation": "the dielectric response", "qualified_as": {"refractive index": "of the electrons alone, at long wavelengths", "birefringence": "of the electrons alone, at long wavelengths; in size"}, "values": {"static permittivity": 14.1, "electronic permittivity": 4.73, "refractive index": 2.18, "birefringence": 0.0}, "vCPU_hours": 0.01, "longest_run": "Our DFT code, revPBE+D3 DFPT Γ-point phonons, permittivity and Born charges with their ground state (2 atoms, 6×6×6 k-mesh, 6×6×6 k-mesh for the field's response in a reduced basis): 9 s on 4 vCPUs (Intel Xeon)"}], "meta-GGAs": [{"method": "r²SCAN", "program": "our DFT code", "structure_from": "r²SCAN+rVV10", "calculation": "the dielectric response", "qualified_as": {"refractive index": "of the electrons alone, at long wavelengths", "birefringence": "of the electrons alone, at long wavelengths; in size"}, "values": {"electronic permittivity": 4.41, "refractive index": 2.1, "birefringence": 0.0}, "vCPU_hours": 0.028, "longest_run": "Our DFT code, r²SCAN DFPT permittivity and Born charges with their ground state (2 atoms, 6×6×6 k-mesh, 6×6×6 k-mesh for the field's response in a reduced basis): 13 s on 4 vCPUs (Intel Xeon)", "time_is_shared_with": ["r²SCAN+rVV10"]}, {"method": "r²SCAN", "program": "our DFT code", "structure_from": "r²SCAN", "calculation": "the dielectric response", "qualified_as": {"refractive index": "of the electrons alone, at long wavelengths", "birefringence": "of the electrons alone, at long wavelengths; in size"}, "values": {"static permittivity": 13.1, "electronic permittivity": 4.38, "refractive index": 2.09, "birefringence": 0.0}, "vCPU_hours": 0.09, "longest_run": "Our DFT code, r²SCAN DFPT Γ-point phonons, permittivity and Born charges with their ground state (2 atoms, 6×6×6 k-mesh, 6×6×6 k-mesh for the field's response in a reduced basis): 81 s on 4 vCPUs (Intel Xeon)"}, {"method": "r²SCAN", "program": "our DFT code", "structure_from": "r²SCAN+D4", "calculation": "the dielectric response", "qualified_as": {"refractive index": "of the electrons alone, at long wavelengths", "birefringence": "of the electrons alone, at long wavelengths; in size"}, "values": {"electronic permittivity": 4.4, "refractive index": 2.1, "birefringence": 0.0}, "vCPU_hours": 0.022, "longest_run": "Our DFT code, r²SCAN DFPT permittivity and Born charges with their ground state (2 atoms, 6×6×6 k-mesh, 6×6×6 k-mesh for the field's response in a reduced basis): 16 s on 4 vCPUs (Intel Xeon)", "time_is_shared_with": ["r²SCAN+D4"]}, {"method": "r²SCAN with spin–orbit coupling, by independent particles and with the shift to HSE06's gap", "program": "our DFT code", "structure_from": "r²SCAN+rVV10", "calculation": "an absorption spectrum with spin–orbit coupling", "values": {"electronic permittivity": 4.38}, "vCPU_hours": 0.66, "longest_run": "Our DFT code, r²SCAN+SOC single point with independent-particle optics (2 atoms, 6×6×6 k-mesh, 36×36×36 k-mesh for the optics, 36 empty bands): 2.2 min on 16 vCPUs (Intel Xeon)", "time_is_shared_with": ["r²SCAN with spin–orbit coupling, by independent particles and with the shift to HSE06's gap, at 589 nm", "r²SCAN with spin–orbit coupling, by independent particles and with the shift to HSE06's gap, at long wavelengths"]}, {"method": "r²SCAN with spin–orbit coupling, by independent particles and with the shift to HSE06's gap, at 589 nm", "program": "our DFT code", "structure_from": "r²SCAN+rVV10", "calculation": "an absorption spectrum with spin–orbit coupling", "qualified_as": {"birefringence": "in size"}, "values": {"refractive index": 2.19, "birefringence": 0.0}, "vCPU_hours": 0.66, "longest_run": "Our DFT code, r²SCAN+SOC single point with independent-particle optics (2 atoms, 6×6×6 k-mesh, 36×36×36 k-mesh for the optics, 36 empty bands): 2.2 min on 16 vCPUs (Intel Xeon)", "time_is_shared_with": ["r²SCAN with spin–orbit coupling, by independent particles and with the shift to HSE06's gap", "r²SCAN with spin–orbit coupling, by independent particles and with the shift to HSE06's gap, at long wavelengths"]}, {"method": "r²SCAN with spin–orbit coupling, by independent particles and with the shift to HSE06's gap, at long wavelengths", "program": "our DFT code", "structure_from": "r²SCAN+rVV10", "calculation": "an absorption spectrum with spin–orbit coupling", "qualified_as": {"birefringence": "in size"}, "values": {"refractive index": 2.09, "birefringence": 0.0}, "vCPU_hours": 0.66, "longest_run": "Our DFT code, r²SCAN+SOC single point with independent-particle optics (2 atoms, 6×6×6 k-mesh, 36×36×36 k-mesh for the optics, 36 empty bands): 2.2 min on 16 vCPUs (Intel Xeon)", "time_is_shared_with": ["r²SCAN with spin–orbit coupling, by independent particles and with the shift to HSE06's gap", "r²SCAN with spin–orbit coupling, by independent particles and with the shift to HSE06's gap, at 589 nm"]}, {"method": "r²SCAN+D3", "program": "our DFT code", "structure_from": "r²SCAN+D3", "calculation": "the dielectric response", "qualified_as": {"refractive index": "of the electrons alone, at long wavelengths", "birefringence": "of the electrons alone, at long wavelengths; in size"}, "values": {"static permittivity": 12.7, "electronic permittivity": 4.41, "refractive index": 2.1, "birefringence": 0.0}, "vCPU_hours": 0.077, "longest_run": "Our DFT code, r²SCAN+D3 DFPT Γ-point phonons, permittivity and Born charges with their ground state (2 atoms, 6×6×6 k-mesh, 6×6×6 k-mesh for the field's response in a reduced basis): 69 s on 4 vCPUs (Intel Xeon)"}, {"method": "r²SCAN+D4", "program": "our DFT code", "structure_from": "r²SCAN+D4", "calculation": "the dielectric response", "values": {"static permittivity": 12.9}, "vCPU_hours": 0.022, "longest_run": "Our DFT code, r²SCAN DFPT permittivity and Born charges with their ground state (2 atoms, 6×6×6 k-mesh, 6×6×6 k-mesh for the field's response in a reduced basis): 16 s on 4 vCPUs (Intel Xeon)", "time_is_shared_with": ["r²SCAN"]}, {"method": "r²SCAN+rVV10", "program": "our DFT code", "structure_from": "r²SCAN+rVV10", "calculation": "the dielectric response", "values": {"static permittivity": 12.6}, "vCPU_hours": 0.028, "longest_run": "Our DFT code, r²SCAN DFPT permittivity and Born charges with their ground state (2 atoms, 6×6×6 k-mesh, 6×6×6 k-mesh for the field's response in a reduced basis): 13 s on 4 vCPUs (Intel Xeon)", "time_is_shared_with": ["r²SCAN"]}, {"method": "r²SCAN+rVV10", "program": "VASP 6.6.1", "structure_from": "r²SCAN+rVV10", "calculation": "the dielectric response", "qualified_as": {"refractive index": "of the electrons alone, at long wavelengths", "birefringence": "of the electrons alone, at long wavelengths; in size"}, "notes": ["VASP calculated the response to a field from finite fields, and the vibrations at Γ from displacements in r²SCAN+rVV10, for the crystal as our DFT code relaxed it."], "values": {"static permittivity": 12.6, "electronic permittivity": 4.41, "refractive index": 2.1, "birefringence": 0.0}}, {"method": "r²SCAN+rVV10 with independent particles and r²SCAN+rVV10's gap", "program": "our DFT code", "structure_from": "r²SCAN+rVV10", "calculation": "an absorption spectrum", "values": {"electronic permittivity": 4.74}, "vCPU_hours": 0.021, "longest_run": "Our DFT code, r²SCAN+rVV10 single point with independent-particle optics (2 atoms, 6×6×6 k-mesh, 1 k-point for the optics, 11 empty bands): 11 s on 4 vCPUs (Intel Xeon)", "time_is_shared_with": ["r²SCAN+rVV10 with independent particles and r²SCAN+rVV10's gap, at 589 nm", "r²SCAN+rVV10 with independent particles and r²SCAN+rVV10's gap, at long wavelengths"]}, {"method": "r²SCAN+rVV10 with independent particles and r²SCAN+rVV10's gap, at 589 nm", "program": "our DFT code", "structure_from": "r²SCAN+rVV10", "calculation": "an absorption spectrum", "qualified_as": {"birefringence": "in size"}, "values": {"refractive index": 2.33, "birefringence": 0.0}, "vCPU_hours": 0.021, "longest_run": "Our DFT code, r²SCAN+rVV10 single point with independent-particle optics (2 atoms, 6×6×6 k-mesh, 1 k-point for the optics, 11 empty bands): 11 s on 4 vCPUs (Intel Xeon)", "time_is_shared_with": ["r²SCAN+rVV10 with independent particles and r²SCAN+rVV10's gap", "r²SCAN+rVV10 with independent particles and r²SCAN+rVV10's gap, at long wavelengths"]}, {"method": "r²SCAN+rVV10 with independent particles and r²SCAN+rVV10's gap, at long wavelengths", "program": "our DFT code", "structure_from": "r²SCAN+rVV10", "calculation": "an absorption spectrum", "qualified_as": {"birefringence": "in size"}, "values": {"refractive index": 2.18, "birefringence": 0.0}, "vCPU_hours": 0.021, "longest_run": "Our DFT code, r²SCAN+rVV10 single point with independent-particle optics (2 atoms, 6×6×6 k-mesh, 1 k-point for the optics, 11 empty bands): 11 s on 4 vCPUs (Intel Xeon)", "time_is_shared_with": ["r²SCAN+rVV10 with independent particles and r²SCAN+rVV10's gap", "r²SCAN+rVV10 with independent particles and r²SCAN+rVV10's gap, at 589 nm"]}], "hybrid functionals": [{"method": "B3LYP", "program": "our DFT code", "structure_from": "B3LYP", "calculation": "the dielectric response", "qualified_as": {"refractive index": "of the electrons alone, at long wavelengths", "birefringence": "of the electrons alone, at long wavelengths; in size"}, "values": {"static permittivity": 13.8, "electronic permittivity": 4.14, "refractive index": 2.04, "birefringence": 0.0}, "vCPU_hours": 0.24, "longest_run": "Our DFT code, B3LYP DFPT permittivity and Born charges with their ground state (2 atoms, 6×6×6 k-mesh): 25 s on 16 vCPUs (Intel Xeon)"}, {"method": "HSE06", "program": "our DFT code", "structure_from": "HSE06", "calculation": "the dielectric response", "qualified_as": {"refractive index": "of the electrons alone, at long wavelengths", "birefringence": "of the electrons alone, at long wavelengths; in size"}, "values": {"static permittivity": 13.4, "electronic permittivity": 4.28, "refractive index": 2.07, "birefringence": 0.0}, "vCPU_hours": 0.52, "longest_run": "Our DFT code, HSE06 DFPT permittivity and Born charges with their ground state (2 atoms, 4×4×4 k-mesh, 6×6×6 k-mesh for the field's response in a reduced basis, 3×3×3 k-mesh for the exact exchange in that response): 64 s on 16 vCPUs (Intel Xeon)"}, {"method": "HSE06", "program": "our DFT code", "structure_from": "r²SCAN+rVV10", "calculation": "the electrons' response", "qualified_as": {"electronic permittivity": "on the structure from r²SCAN+rVV10", "refractive index": "on the structure from r²SCAN+rVV10, of the electrons alone, at long wavelengths", "birefringence": "on the structure from r²SCAN+rVV10, of the electrons alone, at long wavelengths; in size"}, "values": {"electronic permittivity": 4.29, "refractive index": 2.07, "birefringence": 0.0}, "vCPU_hours": 0.22, "longest_run": "Our DFT code, HSE06 DFPT permittivity and Born charges with their ground state (2 atoms, 4×4×4 k-mesh, 6×6×6 k-mesh for the field's response in a reduced basis, 3×3×3 k-mesh for the exact exchange in that response): 46 s on 16 vCPUs (Intel Xeon)"}, {"method": "HSE06+D3", "program": "our DFT code", "structure_from": "HSE06+D3", "calculation": "the dielectric response", "qualified_as": {"refractive index": "of the electrons alone, at long wavelengths", "birefringence": "of the electrons alone, at long wavelengths; in size"}, "values": {"static permittivity": 12.3, "electronic permittivity": 4.37, "refractive index": 2.09, "birefringence": 0.0}, "vCPU_hours": 0.23, "longest_run": "Our DFT code, HSE06 DFPT permittivity and Born charges with their ground state (2 atoms, 4×4×4 k-mesh, 6×6×6 k-mesh for the field's response in a reduced basis, 3×3×3 k-mesh for the exact exchange in that response): 24 s on 16 vCPUs (Intel Xeon)"}, {"method": "HSEsol", "program": "our DFT code", "structure_from": "HSEsol", "calculation": "the dielectric response", "qualified_as": {"refractive index": "of the electrons alone, at long wavelengths", "birefringence": "of the electrons alone, at long wavelengths; in size"}, "values": {"static permittivity": 13.0, "electronic permittivity": 4.4, "refractive index": 2.1, "birefringence": 0.0}, "vCPU_hours": 0.44, "longest_run": "Our DFT code, HSEsol DFPT Γ-point phonons with their ground state (2 atoms, 6×6×6 k-mesh): 72 s on 16 vCPUs (Intel Xeon)"}, {"method": "PBE0", "program": "our DFT code", "structure_from": "PBE0", "calculation": "the dielectric response", "qualified_as": {"refractive index": "of the electrons alone, at long wavelengths", "birefringence": "of the electrons alone, at long wavelengths; in size"}, "values": {"static permittivity": 13.2, "electronic permittivity": 4.24, "refractive index": 2.06, "birefringence": 0.0}, "vCPU_hours": 0.5, "longest_run": "Our DFT code, PBE0 DFPT Γ-point phonons with their ground state (2 atoms, 6×6×6 k-mesh): 72 s on 16 vCPUs (Intel Xeon)"}, {"method": "r²SCAN+rVV10 with independent particles and HSE06's gap", "program": "our DFT code", "structure_from": "r²SCAN+rVV10", "calculation": "an absorption spectrum", "values": {"electronic permittivity": 4.4}, "vCPU_hours": 0.078, "longest_run": "Our DFT code, r²SCAN+rVV10 single point with independent-particle optics (2 atoms, 6×6×6 k-mesh, 18 empty bands): 31 s on 4 vCPUs (Intel Xeon)", "time_is_shared_with": ["r²SCAN+rVV10 with independent particles and HSE06's gap, at 589 nm", "r²SCAN+rVV10 with independent particles and HSE06's gap, at long wavelengths"]}, {"method": "r²SCAN+rVV10 with independent particles and HSE06's gap, at 589 nm", "program": "our DFT code", "structure_from": "r²SCAN+rVV10", "calculation": "an absorption spectrum", "qualified_as": {"birefringence": "in size"}, "values": {"refractive index": 2.19, "birefringence": 0.0}, "vCPU_hours": 0.078, "longest_run": "Our DFT code, r²SCAN+rVV10 single point with independent-particle optics (2 atoms, 6×6×6 k-mesh, 18 empty bands): 31 s on 4 vCPUs (Intel Xeon)", "time_is_shared_with": ["r²SCAN+rVV10 with independent particles and HSE06's gap", "r²SCAN+rVV10 with independent particles and HSE06's gap, at long wavelengths"]}, {"method": "r²SCAN+rVV10 with independent particles and HSE06's gap, at long wavelengths", "program": "our DFT code", "structure_from": "r²SCAN+rVV10", "calculation": "an absorption spectrum", "qualified_as": {"birefringence": "in size"}, "values": {"refractive index": 2.1, "birefringence": 0.0}, "vCPU_hours": 0.078, "longest_run": "Our DFT code, r²SCAN+rVV10 single point with independent-particle optics (2 atoms, 6×6×6 k-mesh, 18 empty bands): 31 s on 4 vCPUs (Intel Xeon)", "time_is_shared_with": ["r²SCAN+rVV10 with independent particles and HSE06's gap", "r²SCAN+rVV10 with independent particles and HSE06's gap, at 589 nm"]}, {"method": "r²SCAN0", "program": "our DFT code", "structure_from": "r²SCAN0", "calculation": "the dielectric response", "qualified_as": {"refractive index": "of the electrons alone, at long wavelengths", "birefringence": "of the electrons alone, at long wavelengths; in size"}, "values": {"static permittivity": 12.1, "electronic permittivity": 4.07, "refractive index": 2.02, "birefringence": 0.0}, "vCPU_hours": 0.26, "longest_run": "Our DFT code, r²SCAN0 DFPT permittivity and Born charges with their ground state (2 atoms, 7×7×7 k-mesh): 25 s on 16 vCPUs (Intel Xeon)"}, {"method": "r²SCANh", "program": "our DFT code", "structure_from": "r²SCANh", "calculation": "the dielectric response", "qualified_as": {"refractive index": "of the electrons alone, at long wavelengths", "birefringence": "of the electrons alone, at long wavelengths; in size"}, "values": {"static permittivity": 12.7, "electronic permittivity": 4.23, "refractive index": 2.06, "birefringence": 0.0}, "vCPU_hours": 0.63, "longest_run": "Our DFT code, r²SCANh DFPT Γ-point phonons with their ground state (2 atoms, 6×6×6 k-mesh): 78 s on 16 vCPUs (Intel Xeon)"}], "GW and the Bethe–Salpeter equation": [{"method": "r²SCAN+rVV10 with independent particles and G₀W₀'s gap", "program": "our DFT code", "structure_from": "r²SCAN+rVV10", "calculation": "an absorption spectrum", "values": {"electronic permittivity": 4.08}, "vCPU_hours": 1.0, "longest_run": "Our DFT code, G₀W₀@r²SCAN quasiparticle energies with their ground state (2 atoms, 2×2×2 k-mesh, 2,187 bands, 600 eV screening cutoff): 3.2 min on 16 vCPUs (Intel Xeon)", "time_is_shared_with": ["r²SCAN+rVV10 with independent particles and G₀W₀'s gap, at 589 nm", "r²SCAN+rVV10 with independent particles and G₀W₀'s gap, at long wavelengths"]}, {"method": "r²SCAN+rVV10 with independent particles and G₀W₀'s gap, at 589 nm", "program": "our DFT code", "structure_from": "r²SCAN+rVV10", "calculation": "an absorption spectrum", "qualified_as": {"birefringence": "in size"}, "notes": ["A shift to G₀W₀'s gap, with no excitons to draw the absorption back down, tends to make the index and its dispersion too low, most where the gap is wide."], "values": {"refractive index": 2.08, "birefringence": 0.0}, "vCPU_hours": 1.0, "longest_run": "Our DFT code, G₀W₀@r²SCAN quasiparticle energies with their ground state (2 atoms, 2×2×2 k-mesh, 2,187 bands, 600 eV screening cutoff): 3.2 min on 16 vCPUs (Intel Xeon)", "time_is_shared_with": ["r²SCAN+rVV10 with independent particles and G₀W₀'s gap", "r²SCAN+rVV10 with independent particles and G₀W₀'s gap, at long wavelengths"]}, {"method": "r²SCAN+rVV10 with independent particles and G₀W₀'s gap, at long wavelengths", "program": "our DFT code", "structure_from": "r²SCAN+rVV10", "calculation": "an absorption spectrum", "qualified_as": {"birefringence": "in size"}, "notes": ["A shift to G₀W₀'s gap, with no excitons to draw the absorption back down, tends to make the index and its dispersion too low, most where the gap is wide."], "values": {"refractive index": 2.02, "birefringence": 0.0}, "vCPU_hours": 1.0, "longest_run": "Our DFT code, G₀W₀@r²SCAN quasiparticle energies with their ground state (2 atoms, 2×2×2 k-mesh, 2,187 bands, 600 eV screening cutoff): 3.2 min on 16 vCPUs (Intel Xeon)", "time_is_shared_with": ["r²SCAN+rVV10 with independent particles and G₀W₀'s gap", "r²SCAN+rVV10 with independent particles and G₀W₀'s gap, at 589 nm"]}]}}